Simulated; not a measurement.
{"material": "ScGa₂ on CdS(0001)", "family": "metallic compounds on III–V and II–VI semiconductors", "design": {"semiconductor": "CdS", "face": "(0001)", "contact": "ScGa2"}, "name": "ScGa₂ on CdS(0001)", "semiconductor": "CdS", "semiconductor_face": "(0001)", "contact": "ScGa2", "contact_structure": "relaxed from COD 1523235", "contact_space_group": "Imma", "spin": "none, so any magnetic order is left out", "terminating_element": null, "segregated_element": null, "method": "Periodic cells of alternating semiconductor and contact, each with two interfaces and its own orientation of the contact, which takes the strain. The learned potential PET-MAD chose each cell's endings and arrangement. Our DFT code then relaxed all but the semiconductor's middle in r²SCAN (PAW, 480 eV). A barrier joins r²SCAN's Fermi level to the bulk's HSE06 band edges through the electrostatic potential in that middle, with spin–orbit coupling in the valence edge. It is the named face's, and the interface energy is the mean of that face's and the opposite one's. The interface energy is against the bulk semiconductor and the strained contact, whose strain energy is the learned potential's, at the chemical potentials given, which are in the middle of any range that is left free, and against the pure element for any added atoms. That with no reservoir has each cell at the potentials that favour it least, of those that the two crystals allow. A relaxation has settled once its forces are under 0.12 eV/Å and the next step promises under 0.03 eV, or once they are under 0.35 eV/Å and two steps have gained under 0.03 eV.", "check_against_measurements": {"summary": "This method failed its comparison with measurements on such contacts. Against 47 published barriers of cleanly laid contacts on III–V crystals, nearly all pure metals and two on an antimony-covered face, it was 0.30 eV off (root mean square), and 0.19 eV too low on average. The difference between two contacts on one crystal was 0.22 eV off, which is worse than the 0.17 eV of predicting none, though the difference between two semiconductors under one metal did beat that. These compounds, the ordered alloys and interface energies are unchecked. So these values are this method's, and aren't known to be a real contact's.", "properties": {}}, "notes": ["on this polar face the barrier is rough, as the potential's slope in the semiconductor's middle is followed in a straight line to the face", "every interface is clean and at 0 K; the search lets the outer 3 to 4 Å of each crystal mix, which for a reactive metal can take up most or all of the contact, as that may be only 11 Å thick", "the search is short and can miss the lowest arrangement, and the barriers have no image lowering or band bending", "the k-mesh is shifted to leave out the zone's centre, so states at a band's very edge aren't sampled; a negative barrier means that the Fermi level lies in the band, and its size is rough", "VASP supplied the band edges' small steps from the k-mesh to the true extrema, and the spin–orbit shift", "the search could add or remove outer atoms, so the element that meets the contact needn't be the one that usually ends this face", "the comparison with measurements above has no II–VI crystal; in a separate one, electron barriers on ZnS, ZnTe and CdTe were nearly 0.4 eV too low"], "caution": "Some of these results are doubtful; see the notes after them.", "electron_barrier_eV": -0.35, "hole_barrier_eV": 2.51, "hse06_band_gap_eV": 2.16, "interface_energy_J_per_m2": -0.39, "interface_energy_with_no_reservoir_J_per_m2": 0.6, "values_are": "means over the cells", "cells_without_a_result": 0, "barrier_standard_error_eV": 0.14, "barrier_standard_error_is": "from these cells' scatter", "chemical_potentials_against_the_elements_eV": {"Cd": -0.81, "S": -0.81, "Sc": -0.96, "Ga": -0.48}, "cells": [{"contact_face": "(121)", "contact_strains_percent": [4.3, -0.3], "area_angstrom2": 90.4, "formula": "Cd42Ga40S49Sc26", "electron_barrier_eV": -0.35, "hole_barrier_eV": 2.51, "interface_energy_J_per_m2": -0.41, "rough_electron_barrier_at_the_opposite_face_eV": 0.28, "k_mesh": [4, 4, 1], "largest_force_eV_per_angstrom": 0.045, "relaxation_settled": true, "thickest_mixed_layer_angstrom": 2.8, "contact_atoms": 66, "contact_atoms_over_3.6_angstrom_from_the_semiconductors": 40, "structure_from_the_learned_potential": {"lattice_angstrom": [[-8.341, 0.0, 0.0], [2.085, -10.835, 0.0], [1.887, -4.661, 39.025]], "species": ["Ga", "Ga", "Ga", "Sc", "Sc", "Ga", "Ga", "Sc", "Sc", "Ga", "Ga", "Ga", "Ga", "Ga", "Ga", "Sc", "Ga", "Sc", "Sc", "Cd", "S", "Ga", "Cd", "Sc", "S", "S", "S", "S", "S", "Sc", "Cd", "Sc", "Cd", "Cd", "Cd", "S", "S", "S", "S", "S", "S", "Cd", "Cd", "Cd", "Cd", "Cd", "Cd", "S", "S", "S", "S", "S", "S", "Cd", "Cd", "Cd", "Cd", "Cd", "Cd", "S", "S", "S", "S", "S", "S", "Cd", "Cd", "Cd", "Cd", "Cd", "Cd", "S", "S", "S", "S", "S", "S", "Cd", "Cd", "Cd", "Cd", "Cd", "Cd", "S", "S", "S", "S", "S", "S", "Cd", "Cd", "Cd", "Cd", "Cd", "Cd", "S", "S", "S", "S", "S", "Cd", "Cd", "Cd", "Cd", "Cd", "Cd", "S", "S", "S", "S", "S", "S", "Sc", "Sc", "S", "S", "Sc", "Sc", "Ga", "Ga", "Ga", "Ga", "Ga", "Ga", "Sc", "Ga", "Sc", "Ga", "Sc", "Ga", "Sc", "Ga", "Ga", "Ga", "Ga", "Sc", "Sc", "Ga", "Ga", "Ga", "Ga", "Sc", "Sc", "Ga", "Ga", "Ga", "Ga", "Sc", "Sc", "Ga", "Ga", "Ga", "Ga", "Sc", "Sc", "Ga", "Ga"], "cartesian_positions_angstrom": [[-7.742, -4.006, -17.379], [-6.747, -9.413, -17.431], [-3.009, -7.028, -16.949], [-3.935, -10.202, -16.83], [-4.85, -4.729, -16.916], [-1.792, -4.765, -16.865], [-3.967, -1.673, -16.792], [-0.875, -1.487, -16.815], [0.199, -6.861, -16.704], [-0.678, -10.201, -16.588], [-5.405, -7.534, -16.252], [-6.448, -2.17, -16.078], [-1.857, -8.795, -14.946], [-2.622, -3.269, -15.167], [-7.832, -0.513, -14.742], [0.058, -3.722, -14.488], [-5.483, -0.097, -14.024], [1.177, -8.978, -14.476], [-2.457, -6.02, -14.21], [-5.534, -5.554, -14.16], [0.112, -6.36, -14.168], [-4.194, -8.259, -14.127], [-4.823, -2.826, -13.724], [-2.228, -1.0, -13.767], [-0.692, -9.51, -12.7], [-0.586, -2.345, -12.38], [-6.05, -8.757, -12.104], [-2.196, -5.954, -11.71], [-6.33, -5.523, -11.577], [0.148, -7.252, -11.621], [-2.76, -3.33, -11.346], [-4.431, -7.033, -11.349], [-2.623, -11.146, -11.446], [-7.528, -0.398, -11.386], [-5.699, -3.071, -11.025], [0.001, -7.251, -9.05], [-2.142, -3.609, -8.859], [-2.015, -10.81, -8.976], [-4.197, -7.271, -8.877], [0.026, -0.031, -8.933], [-6.292, -3.517, -8.638], [-0.056, -4.852, -8.07], [-6.317, -8.493, -8.042], [-4.2, -4.827, -8.01], [-2.049, -1.212, -8.033], [-2.048, -8.435, -8.049], [-6.196, -1.048, -7.978], [-6.256, -8.427, -5.5], [0.0, -4.816, -5.5], [-2.085, -8.427, -5.5], [-4.17, -4.816, -5.5], [-6.256, -1.204, -5.5], [-2.085, -1.204, -5.5], [-4.17, -7.223, -4.666], [-6.256, -3.612, -4.666], [0.0, -7.223, -4.666], [-2.085, -3.612, -4.666], [-2.085, -10.835, -4.666], [0.0, 0.0, -4.666], [-4.17, -7.223, -2.112], [-6.256, -3.612, -2.112], [0.0, -7.223, -2.112], [-2.085, -3.612, -2.112], [-2.085, -10.835, -2.112], [0.0, 0.0, -2.112], [-6.256, -8.427, -1.277], [0.0, -4.816, -1.277], [-2.085, -8.427, -1.277], [-4.17, -4.816, -1.277], [-6.256, -1.204, -1.277], [-2.085, -1.204, -1.277], [-6.256, -8.427, 1.277], [0.0, -4.816, 1.277], [-2.085, -8.427, 1.277], [-4.17, -4.816, 1.277], [-6.256, -1.204, 1.277], [-2.085, -1.204, 1.277], [-4.17, -7.223, 2.112], [-6.256, -3.612, 2.112], [0.0, -7.223, 2.112], [-2.085, -3.612, 2.112], [-2.085, -10.835, 2.112], [0.0, 0.0, 2.112], [-4.17, -7.223, 4.666], [-6.256, -3.612, 4.666], [0.0, -7.223, 4.666], [-2.085, -3.612, 4.666], [-2.085, -10.835, 4.666], [0.0, 0.0, 4.666], [-6.256, -8.427, 5.5], [0.0, -4.816, 5.5], [-2.085, -8.427, 5.5], [-4.17, -4.816, 5.5], [-6.256, -1.204, 5.5], [-2.085, -1.204, 5.5], [-4.238, -4.745, 8.062], [-2.066, -8.323, 8.017], [-6.216, -8.531, 8.045], [0.094, -4.812, 8.093], [-2.19, -1.268, 8.121], [-6.258, -3.637, 9.137], [0.089, -7.222, 8.788], [-2.148, -10.724, 8.776], [2.035, -10.937, 8.805], [-2.073, -3.735, 8.846], [-4.182, -7.195, 8.769], [-6.25, -1.275, 8.132], [-4.668, -6.596, 11.178], [-2.609, -9.838, 11.254], [0.181, -7.846, 11.305], [-1.805, -4.683, 11.314], [-0.062, -0.416, 11.386], [-5.891, -1.03, 12.059], [-0.235, -10.261, 12.17], [-3.344, -1.861, 12.282], [-6.538, -3.464, 11.886], [-0.773, -2.679, 12.357], [-4.102, -4.451, 12.534], [-6.173, -7.744, 12.577], [-1.183, -6.568, 12.781], [-3.507, -8.133, 12.825], [-6.345, -0.758, 14.702], [-5.44, -6.113, 14.537], [-0.374, -9.317, 14.782], [-3.551, -1.432, 14.846], [-1.369, -3.749, 14.866], [-6.766, -3.509, 14.895], [0.42, -6.769, 14.995], [-2.627, -6.845, 15.075], [-0.489, -1.268, 15.015], [-5.644, -8.899, 15.037], [-3.874, -4.24, 15.47], [-2.797, -9.684, 15.608], [0.666, -10.617, 16.818], [-0.405, -5.175, 16.818], [-5.885, -6.009, 17.274], [-6.941, -0.586, 17.352], [-3.823, -8.118, 17.358], [-4.854, -2.768, 17.282], [-2.755, -5.748, 17.636], [-3.758, -0.442, 17.586], [-0.677, -8.019, 17.461], [-1.765, -2.576, 17.597], [-7.219, -3.457, 17.966], [-6.172, -8.874, 17.954], [-2.617, -9.596, 19.183], [-3.662, -4.16, 19.317], [-0.794, -5.041, 19.729], [0.231, -10.512, 19.633], [1.244, -7.271, 19.634], [0.189, -1.82, 19.664], [-6.017, -4.868, 19.923], [-4.96, -10.249, 19.937], [-3.977, -6.991, 20.05], [-5.015, -1.599, 19.958], [-2.125, -2.503, 20.536], [-1.126, -7.866, 20.372]]}, "structure_relaxed_in_r2scan": {"lattice_angstrom": [[-8.341, 0.0, 0.0], [2.085, -10.835, 0.0], [1.84, -4.653, 39.058]], "species": ["Ga", "Ga", "Ga", "Sc", "Sc", "Ga", "Ga", "Sc", "Sc", "Ga", "Ga", "Ga", "Ga", "Ga", "Ga", "Sc", "Ga", "Sc", "Sc", "Cd", "S", "Ga", "Cd", "Sc", "S", "S", "S", "S", "S", "Sc", "Cd", "Sc", "Cd", "Cd", "Cd", "S", "S", "S", "S", "S", "S", "Cd", "Cd", "Cd", "Cd", "Cd", "Cd", "S", "S", "S", "S", "S", "S", "Cd", "Cd", "Cd", "Cd", "Cd", "Cd", "S", "S", "S", "S", "S", "S", "Cd", "Cd", "Cd", "Cd", "Cd", "Cd", "S", "S", "S", "S", "S", "S", "Cd", "Cd", "Cd", "Cd", "Cd", "Cd", "S", "S", "S", "S", "S", "S", "Cd", "Cd", "Cd", "Cd", "Cd", "Cd", "S", "S", "S", "S", "S", "Cd", "Cd", "Cd", "Cd", "Cd", "Cd", "S", "S", "S", "S", "S", "S", "Sc", "Sc", "S", "S", "Sc", "Sc", "Ga", "Ga", "Ga", "Ga", "Ga", "Ga", "Sc", "Ga", "Sc", "Ga", "Sc", "Ga", "Sc", "Ga", "Ga", "Ga", "Ga", "Sc", "Sc", "Ga", "Ga", "Ga", "Ga", "Sc", "Sc", "Ga", "Ga", "Ga", "Ga", "Sc", "Sc", "Ga", "Ga", "Ga", "Ga", "Sc", "Sc", "Ga", "Ga"], "cartesian_positions_angstrom": [[-7.693, -3.98, -17.359], [-6.716, -9.398, -17.399], [-2.972, -6.987, -17.004], [-3.888, -10.101, -16.832], [-4.792, -4.689, -16.926], [-1.752, -4.707, -16.866], [-3.938, -1.654, -16.852], [-0.857, -1.421, -16.788], [0.208, -6.836, -16.685], [-0.686, -10.138, -16.588], [-5.392, -7.484, -16.359], [-6.41, -2.048, -16.167], [-1.816, -8.764, -14.914], [-2.574, -3.206, -15.169], [-7.78, -0.416, -14.742], [0.106, -3.642, -14.482], [-5.277, -0.178, -14.152], [1.242, -8.887, -14.466], [-2.462, -5.967, -14.216], [-5.561, -5.7, -14.184], [0.094, -6.287, -14.167], [-4.2, -8.31, -14.222], [-4.905, -2.99, -13.938], [-2.19, -0.992, -13.665], [-0.689, -9.376, -12.804], [-0.548, -2.372, -12.331], [-6.091, -8.798, -12.008], [-2.228, -5.928, -11.726], [-6.298, -5.558, -11.53], [0.144, -7.226, -11.63], [-2.873, -3.222, -11.378], [-4.424, -7.09, -11.37], [-2.479, -11.572, -11.574], [-7.378, -0.38, -11.341], [-6.06, -3.044, -11.066], [-0.02, -7.264, -9.04], [-2.167, -3.62, -8.881], [-2.041, -10.849, -9.017], [-4.188, -7.284, -8.873], [0.006, -0.045, -8.891], [-6.318, -3.562, -8.587], [-0.093, -4.86, -8.092], [-6.318, -8.49, -8.073], [-4.208, -4.838, -8.034], [-2.088, -1.222, -8.058], [-2.055, -8.486, -8.076], [-6.201, -1.082, -8.002], [-6.256, -8.427, -5.5], [0.0, -4.816, -5.5], [-2.085, -8.427, -5.5], [-4.17, -4.816, -5.5], [-6.256, -1.204, -5.5], [-2.085, -1.204, -5.5], [-4.17, -7.223, -4.666], [-6.256, -3.612, -4.666], [0.0, -7.223, -4.666], [-2.085, -3.612, -4.666], [-2.085, -10.835, -4.666], [0.0, 0.0, -4.666], [-4.17, -7.223, -2.112], [-6.256, -3.612, -2.112], [0.0, -7.223, -2.112], [-2.085, -3.612, -2.112], [-2.085, -10.835, -2.112], [0.0, 0.0, -2.112], [-6.256, -8.427, -1.277], [0.0, -4.816, -1.277], [-2.085, -8.427, -1.277], [-4.17, -4.816, -1.277], [-6.256, -1.204, -1.277], [-2.085, -1.204, -1.277], [-6.256, -8.427, 1.277], [0.0, -4.816, 1.277], [-2.085, -8.427, 1.277], [-4.17, -4.816, 1.277], [-6.256, -1.204, 1.277], [-2.085, -1.204, 1.277], [-4.17, -7.223, 2.112], [-6.256, -3.612, 2.112], [0.0, -7.223, 2.112], [-2.085, -3.612, 2.112], [-2.085, -10.835, 2.112], [0.0, 0.0, 2.112], [-4.17, -7.223, 4.666], [-6.256, -3.612, 4.666], [0.0, -7.223, 4.666], [-2.085, -3.612, 4.666], [-2.085, -10.835, 4.666], [0.0, 0.0, 4.666], [-6.256, -8.427, 5.5], [0.0, -4.816, 5.5], [-2.085, -8.427, 5.5], [-4.17, -4.816, 5.5], [-6.256, -1.204, 5.5], [-2.085, -1.204, 5.5], [-4.244, -4.767, 8.052], [-2.075, -8.315, 8.001], [-6.227, -8.523, 8.029], [0.08, -4.813, 8.062], [-2.189, -1.28, 8.106], [-6.269, -3.646, 9.15], [0.076, -7.219, 8.815], [-2.136, -10.717, 8.798], [2.041, -10.938, 8.813], [-2.089, -3.748, 8.884], [-4.191, -7.211, 8.835], [-6.238, -1.272, 8.107], [-4.686, -6.615, 11.236], [-2.601, -9.838, 11.244], [0.172, -7.871, 11.3], [-1.786, -4.68, 11.316], [-0.037, -0.424, 11.355], [-5.862, -1.068, 12.014], [-0.199, -10.3, 12.21], [-3.337, -1.866, 12.283], [-6.528, -3.497, 11.82], [-0.765, -2.659, 12.402], [-4.08, -4.431, 12.537], [-6.211, -7.823, 12.608], [-1.141, -6.572, 12.811], [-3.518, -8.176, 12.854], [-6.366, -0.789, 14.64], [-5.376, -6.117, 14.541], [-0.408, -9.3, 14.792], [-3.569, -1.487, 14.836], [-1.39, -3.768, 14.893], [-6.775, -3.531, 14.97], [0.505, -6.71, 15.014], [-2.631, -6.865, 15.08], [-0.519, -1.225, 14.95], [-5.699, -8.908, 15.079], [-3.877, -4.244, 15.458], [-2.816, -9.731, 15.582], [0.685, -10.596, 16.821], [-0.368, -5.15, 16.856], [-5.858, -5.978, 17.292], [-6.926, -0.559, 17.316], [-3.822, -8.164, 17.332], [-4.833, -2.759, 17.257], [-2.701, -5.79, 17.662], [-3.757, -0.404, 17.56], [-0.643, -8.005, 17.463], [-1.741, -2.556, 17.577], [-7.188, -3.399, 17.994], [-6.186, -8.816, 17.98], [-2.638, -9.6, 19.186], [-3.664, -4.164, 19.269], [-0.772, -4.995, 19.749], [0.242, -10.478, 19.64], [1.268, -7.214, 19.68], [0.174, -1.778, 19.668], [-6.016, -4.818, 19.968], [-4.976, -10.235, 19.99], [-3.992, -7.005, 20.008], [-5.005, -1.626, 19.918], [-2.147, -2.482, 20.51], [-1.14, -7.824, 20.333]]}}, {"contact_face": "(013)", "contact_strains_percent": [2.0, 1.8], "area_angstrom2": 90.4, "formula": "Cd41Ga41S48Sc25", "electron_barrier_eV": -0.58, "hole_barrier_eV": 2.75, "interface_energy_J_per_m2": -0.27, "rough_electron_barrier_at_the_opposite_face_eV": 0.48, "depth_of_the_deepest_atom_whose_bonding_differs_from_the_bulks_angstrom": 4.0, "k_mesh": [4, 4, 1], "largest_force_eV_per_angstrom": 0.073, "relaxation_settled": true, "thickest_mixed_layer_angstrom": 0.3, "contact_atoms": 66, "contact_atoms_over_3.6_angstrom_from_the_semiconductors": 44, "structure_from_the_learned_potential": {"lattice_angstrom": [[-8.341, 0.0, 0.0], [2.085, -10.835, 0.0], [1.999, -4.933, 39.1]], "species": ["Sc", "Sc", "Ga", "Ga", "Sc", "Ga", "Sc", "Ga", "Ga", "Ga", "Ga", "Ga", "Ga", "Sc", "Sc", "Ga", "Sc", "Sc", "S", "S", "S", "S", "S", "S", "Cd", "Cd", "Cd", "Cd", "Cd", "S", "S", "S", "S", "S", "S", "Cd", "Cd", "Cd", "Cd", "Cd", "Cd", "S", "S", "S", "S", "S", "S", "Cd", "Cd", "Cd", "Cd", "Cd", "Cd", "S", "S", "S", "S", "S", "S", "Cd", "Cd", "Cd", "Cd", "Cd", "Cd", "S", "S", "S", "S", "S", "S", "Cd", "Cd", "Cd", "Cd", "Cd", "Cd", "S", "S", "S", "S", "S", "S", "Cd", "Cd", "Cd", "Cd", "Cd", "Cd", "S", "S", "S", "S", "S", "S", "Cd", "Cd", "Cd", "Cd", "Cd", "Cd", "Sc", "S", "S", "S", "S", "S", "S", "Sc", "Sc", "Sc", "Sc", "Ga", "Ga", "Ga", "Ga", "Ga", "Ga", "Ga", "Ga", "Ga", "Sc", "Sc", "Ga", "Ga", "Sc", "Sc", "Ga", "Ga", "Ga", "Ga", "Sc", "Sc", "Ga", "Ga", "Ga", "Ga", "Sc", "Sc", "Ga", "Ga", "Ga", "Ga", "Sc", "Sc", "Ga", "Ga", "Ga", "Ga", "Sc", "Sc", "Ga", "Ga", "Ga", "Ga"], "cartesian_positions_angstrom": [[-6.015, -7.925, -16.827], [-1.843, -8.007, -16.783], [-3.957, -10.12, -16.65], [0.175, -10.118, -16.639], [-1.851, -4.489, -16.369], [0.198, -2.48, -16.316], [-6.104, -4.479, -16.241], [-3.885, -2.378, -16.116], [-6.065, -10.505, -15.368], [-1.918, -10.622, -15.277], [0.016, -6.43, -15.34], [-3.55, -6.476, -15.202], [-6.016, -6.64, -14.32], [-1.675, -1.664, -14.23], [-6.447, -1.711, -14.14], [-3.265, -4.184, -13.992], [0.116, -8.887, -13.811], [-4.037, -8.866, -13.737], [-5.597, -4.093, -13.641], [0.041, -2.426, -12.603], [-1.918, -7.931, -12.537], [-6.216, -7.906, -12.442], [-2.16, -0.074, -12.377], [-6.03, -0.074, -12.32], [-1.92, -4.115, -11.639], [-7.032, -4.33, -11.329], [-0.285, -6.494, -11.193], [0.054, -0.27, -11.113], [-2.0, -9.966, -10.968], [-4.178, -7.183, -9.135], [-2.098, -3.615, -9.057], [-6.262, -3.636, -8.995], [-0.032, -7.265, -8.785], [2.086, -10.8, -8.702], [-2.084, -10.757, -8.665], [-4.16, -4.895, -8.1], [-6.137, -8.27, -8.054], [-6.246, -1.272, -8.047], [-2.096, -1.279, -8.043], [-0.031, -4.803, -8.036], [-2.252, -8.233, -7.982], [-6.256, -8.427, -5.5], [0.0, -4.816, -5.5], [-2.085, -8.427, -5.5], [-4.17, -4.816, -5.5], [-6.256, -1.204, -5.5], [-2.085, -1.204, -5.5], [-4.17, -7.223, -4.666], [-6.256, -3.612, -4.666], [0.0, -7.223, -4.666], [-2.085, -3.612, -4.666], [-2.085, -10.835, -4.666], [0.0, 0.0, -4.666], [-4.17, -7.223, -2.112], [-6.256, -3.612, -2.112], [0.0, -7.223, -2.112], [-2.085, -3.612, -2.112], [-2.085, -10.835, -2.112], [0.0, 0.0, -2.112], [-6.256, -8.427, -1.277], [0.0, -4.816, -1.277], [-2.085, -8.427, -1.277], [-4.17, -4.816, -1.277], [-6.256, -1.204, -1.277], [-2.085, -1.204, -1.277], [-6.256, -8.427, 1.277], [0.0, -4.816, 1.277], [-2.085, -8.427, 1.277], [-4.17, -4.816, 1.277], [-6.256, -1.204, 1.277], [-2.085, -1.204, 1.277], [-4.17, -7.223, 2.112], [-6.256, -3.612, 2.112], [0.0, -7.223, 2.112], [-2.085, -3.612, 2.112], [-2.085, -10.835, 2.112], [0.0, 0.0, 2.112], [-4.17, -7.223, 4.666], [-6.256, -3.612, 4.666], [0.0, -7.223, 4.666], [-2.085, -3.612, 4.666], [-2.085, -10.835, 4.666], [0.0, 0.0, 4.666], [-6.256, -8.427, 5.5], [0.0, -4.816, 5.5], [-2.085, -8.427, 5.5], [-4.17, -4.816, 5.5], [-6.256, -1.204, 5.5], [-2.085, -1.204, 5.5], [0.04, -4.72, 8.007], [-2.119, -1.194, 8.039], [-4.161, -4.799, 8.037], [-6.156, -1.193, 8.063], [-2.034, -8.483, 8.129], [-6.306, -8.455, 8.386], [-4.086, -7.195, 8.721], [0.044, -0.205, 8.774], [-2.077, -3.597, 8.825], [-6.204, -3.595, 8.921], [-0.132, -7.02, 8.91], [-4.126, -0.022, 9.062], [-6.4, -8.423, 11.144], [-1.941, -3.672, 11.315], [-0.532, -0.088, 11.324], [-4.367, -6.879, 11.324], [-6.471, -3.523, 11.39], [0.136, -6.824, 11.463], [-4.152, -0.748, 11.543], [-1.861, -5.574, 12.805], [-6.156, -5.495, 12.802], [-2.077, -1.729, 12.786], [-5.842, -1.913, 13.09], [-5.751, -10.351, 13.347], [-4.073, -7.999, 13.384], [-1.772, -10.37, 13.482], [-1.639, -7.993, 14.2], [-6.551, -8.006, 14.138], [0.12, -3.946, 14.204], [-4.024, -3.956, 14.223], [0.084, -1.418, 15.009], [-3.99, -1.374, 15.257], [0.194, -10.055, 15.334], [-3.989, -10.091, 15.373], [-6.126, -4.343, 15.625], [-1.954, -4.321, 15.637], [-4.036, -6.494, 15.718], [0.122, -6.464, 15.743], [-1.906, -1.847, 16.594], [-6.168, -1.853, 16.519], [-6.086, -8.48, 16.645], [-1.946, -8.482, 16.686], [-4.039, -3.745, 17.61], [0.126, -3.754, 17.614], [-1.974, -5.885, 17.703], [-6.106, -5.889, 17.697], [0.15, -8.936, 18.002], [-4.019, -8.92, 18.03], [-8.192, -0.3, 18.005], [-4.035, -0.302, 18.037], [-4.037, -6.391, 19.041], [0.129, -6.395, 18.977], [-1.948, -2.17, 19.118], [-6.119, -2.175, 19.062], [-6.116, -8.27, 19.99], [-1.945, -8.279, 20.061], [-4.008, -10.442, 20.04], [0.119, -10.443, 20.031], [-4.044, -2.721, 20.364], [0.15, -2.777, 20.336], [-1.957, -4.859, 20.456], [-6.123, -4.86, 20.46], [-8.192, -0.132, 21.274], [-4.042, -0.094, 21.406], [-3.997, -6.752, 21.609], [0.131, -6.72, 21.504]]}, "structure_relaxed_in_r2scan": {"lattice_angstrom": [[-8.341, 0.0, 0.0], [2.085, -10.835, 0.0], [1.999, -4.926, 39.113]], "species": ["Sc", "Sc", "Ga", "Ga", "Sc", "Ga", "Sc", "Ga", "Ga", "Ga", "Ga", "Ga", "Ga", "Sc", "Sc", "Ga", "Sc", "Sc", "S", "S", "S", "S", "S", "S", "Cd", "Cd", "Cd", "Cd", "Cd", "S", "S", "S", "S", "S", "S", "Cd", "Cd", "Cd", "Cd", "Cd", "Cd", "S", "S", "S", "S", "S", "S", "Cd", "Cd", "Cd", "Cd", "Cd", "Cd", "S", "S", "S", "S", "S", "S", "Cd", "Cd", "Cd", "Cd", "Cd", "Cd", "S", "S", "S", "S", "S", "S", "Cd", "Cd", "Cd", "Cd", "Cd", "Cd", "S", "S", "S", "S", "S", "S", "Cd", "Cd", "Cd", "Cd", "Cd", "Cd", "S", "S", "S", "S", "S", "S", "Cd", "Cd", "Cd", "Cd", "Cd", "Cd", "Sc", "S", "S", "S", "S", "S", "S", "Sc", "Sc", "Sc", "Sc", "Ga", "Ga", "Ga", "Ga", "Ga", "Ga", "Ga", "Ga", "Ga", "Sc", "Sc", "Ga", "Ga", "Sc", "Sc", "Ga", "Ga", "Ga", "Ga", "Sc", "Sc", "Ga", "Ga", "Ga", "Ga", "Sc", "Sc", "Ga", "Ga", "Ga", "Ga", "Sc", "Sc", "Ga", "Ga", "Ga", "Ga", "Sc", "Sc", "Ga", "Ga", "Ga", "Ga"], "cartesian_positions_angstrom": [[-6.005, -7.902, -16.829], [-1.846, -7.989, -16.795], [-3.96, -10.105, -16.621], [0.184, -10.102, -16.632], [-1.848, -4.483, -16.372], [0.212, -2.486, -16.32], [-6.065, -4.458, -16.249], [-3.913, -2.417, -16.126], [-6.064, -10.507, -15.342], [-1.907, -10.646, -15.302], [-0.024, -6.466, -15.34], [-3.576, -6.504, -15.223], [-6.054, -6.584, -14.318], [-1.682, -1.632, -14.261], [-6.405, -1.724, -14.168], [-3.28, -4.226, -13.991], [0.147, -8.899, -13.8], [-4.041, -8.872, -13.729], [-5.627, -4.141, -13.611], [0.034, -2.435, -12.624], [-1.918, -7.942, -12.534], [-6.181, -7.925, -12.46], [-2.176, -0.098, -12.34], [-6.008, -0.106, -12.301], [-1.995, -4.062, -11.656], [-7.04, -4.295, -11.337], [-0.256, -6.484, -11.256], [0.066, -0.241, -11.179], [-2.002, -9.95, -10.983], [-4.18, -7.193, -9.1], [-2.087, -3.619, -9.035], [-6.25, -3.63, -8.976], [-0.035, -7.264, -8.793], [2.09, -10.806, -8.732], [-2.081, -10.757, -8.669], [-4.152, -4.889, -8.115], [-6.16, -8.292, -8.075], [-6.248, -1.259, -8.07], [-2.088, -1.267, -8.066], [-0.018, -4.809, -8.056], [-2.232, -8.251, -7.996], [-6.256, -8.427, -5.5], [0.0, -4.816, -5.5], [-2.085, -8.427, -5.5], [-4.17, -4.816, -5.5], [-6.256, -1.204, -5.5], [-2.085, -1.204, -5.5], [-4.17, -7.223, -4.666], [-6.256, -3.612, -4.666], [0.0, -7.223, -4.666], [-2.085, -3.612, -4.666], [-2.085, -10.835, -4.666], [0.0, 0.0, -4.666], [-4.17, -7.223, -2.112], [-6.256, -3.612, -2.112], [0.0, -7.223, -2.112], [-2.085, -3.612, -2.112], [-2.085, -10.835, -2.112], [0.0, 0.0, -2.112], [-6.256, -8.427, -1.277], [0.0, -4.816, -1.277], [-2.085, -8.427, -1.277], [-4.17, -4.816, -1.277], [-6.256, -1.204, -1.277], [-2.085, -1.204, -1.277], [-6.256, -8.427, 1.277], [0.0, -4.816, 1.277], [-2.085, -8.427, 1.277], [-4.17, -4.816, 1.277], [-6.256, -1.204, 1.277], [-2.085, -1.204, 1.277], [-4.17, -7.223, 2.112], [-6.256, -3.612, 2.112], [0.0, -7.223, 2.112], [-2.085, -3.612, 2.112], [-2.085, -10.835, 2.112], [0.0, 0.0, 2.112], [-4.17, -7.223, 4.666], [-6.256, -3.612, 4.666], [0.0, -7.223, 4.666], [-2.085, -3.612, 4.666], [-2.085, -10.835, 4.666], [0.0, 0.0, 4.666], [-6.256, -8.427, 5.5], [0.0, -4.816, 5.5], [-2.085, -8.427, 5.5], [-4.17, -4.816, 5.5], [-6.256, -1.204, 5.5], [-2.085, -1.204, 5.5], [0.041, -4.723, 7.989], [-2.116, -1.194, 8.017], [-4.158, -4.814, 8.019], [-6.151, -1.188, 8.039], [-2.038, -8.483, 8.11], [-6.306, -8.447, 8.305], [-4.1, -7.21, 8.761], [0.05, -0.181, 8.775], [-2.075, -3.597, 8.83], [-6.196, -3.594, 8.922], [-0.111, -7.033, 8.922], [-4.116, -0.028, 9.076], [-6.456, -8.384, 11.279], [-1.96, -3.633, 11.297], [-0.528, -0.067, 11.28], [-4.329, -6.902, 11.341], [-6.498, -3.497, 11.368], [0.089, -6.769, 11.447], [-4.165, -0.766, 11.542], [-1.927, -5.537, 12.797], [-6.155, -5.459, 12.792], [-2.039, -1.685, 12.776], [-5.886, -1.911, 13.107], [-5.841, -10.369, 13.371], [-3.999, -8.139, 13.329], [-1.81, -10.337, 13.454], [-1.604, -7.977, 14.22], [-6.457, -7.988, 14.159], [0.104, -3.937, 14.228], [-4.04, -3.958, 14.216], [0.111, -1.407, 15.083], [-3.987, -1.348, 15.232], [0.2, -10.049, 15.313], [-4.007, -10.096, 15.352], [-6.134, -4.38, 15.603], [-1.967, -4.362, 15.634], [-4.028, -6.535, 15.713], [0.13, -6.477, 15.754], [-1.919, -1.858, 16.574], [-6.128, -1.866, 16.516], [-6.087, -8.462, 16.673], [-1.945, -8.485, 16.707], [-4.048, -3.748, 17.594], [0.132, -3.755, 17.596], [-1.966, -5.86, 17.734], [-6.107, -5.848, 17.727], [0.158, -8.992, 17.987], [-4.021, -8.986, 18.021], [-8.175, -0.33, 17.997], [-4.028, -0.332, 18.065], [-4.037, -6.394, 19.041], [0.137, -6.409, 19.004], [-1.948, -2.19, 19.098], [-6.114, -2.195, 19.051], [-6.117, -8.257, 20.002], [-1.946, -8.253, 20.067], [-4.012, -10.424, 20.073], [0.132, -10.428, 20.053], [-4.04, -2.764, 20.348], [0.152, -2.79, 20.313], [-1.951, -4.857, 20.476], [-6.139, -4.858, 20.482], [-8.189, -0.1, 21.32], [-4.038, -0.06, 21.416], [-4.006, -6.746, 21.588], [0.12, -6.719, 21.548]]}}, {"contact_face": "(110)", "contact_strains_percent": [6.0, -6.9], "area_angstrom2": 60.2, "formula": "Cd28Ga27S35Sc16", "electron_barrier_eV": -0.12, "hole_barrier_eV": 2.28, "interface_energy_J_per_m2": -0.5, "rough_electron_barrier_at_the_opposite_face_eV": -0.25, "k_mesh": [4, 4, 1], "largest_force_eV_per_angstrom": 0.05, "relaxation_settled": true, "thickest_mixed_layer_angstrom": 2.4, "contact_atoms": 43, "contact_atoms_over_3.6_angstrom_from_the_semiconductors": 23, "structure_from_the_learned_potential": {"lattice_angstrom": [[0.0, 7.223, 0.0], [-8.341, 0.0, 0.0], [3.18, -0.815, 39.41]], "species": ["Ga", "Ga", "Ga", "Ga", "Sc", "S", "Ga", "Ga", "Sc", "Sc", "Sc", "S", "Ga", "S", "S", "S", "Cd", "Cd", "Cd", "Cd", "S", "S", "S", "S", "Cd", "Cd", "Cd", "Cd", "S", "S", "S", "S", "Cd", "Cd", "Cd", "Cd", "S", "S", "S", "S", "Cd", "Cd", "Cd", "Cd", "S", "S", "S", "S", "Cd", "Cd", "Cd", "Cd", "S", "S", "S", "S", "Cd", "Cd", "Cd", "Cd", "S", "S", "S", "Cd", "S", "Cd", "Cd", "Cd", "S", "Sc", "S", "S", "S", "S", "Sc", "Sc", "Sc", "S", "Ga", "Ga", "Ga", "Ga", "Ga", "Ga", "Ga", "Ga", "Sc", "Sc", "Ga", "Ga", "Ga", "Ga", "Sc", "Sc", "Ga", "Ga", "Ga", "Ga", "Sc", "Sc", "Ga", "Ga", "Ga", "Ga", "Sc", "Sc"], "cartesian_positions_angstrom": [[-0.828, 5.636, -16.914], [-3.46, 5.876, -16.774], [-7.838, 1.974, -16.69], [-5.233, 2.088, -16.701], [-6.654, 4.404, -16.153], [-2.862, 3.059, -15.363], [-7.833, 7.022, -15.394], [-5.046, 6.989, -15.301], [-1.022, 4.315, -14.269], [-6.594, 1.778, -13.984], [-2.772, 1.02, -13.905], [-6.884, 4.265, -13.626], [-6.098, 6.425, -13.071], [-1.894, 6.047, -12.624], [-0.872, 2.243, -12.695], [-4.457, 1.879, -12.251], [-8.088, 0.07, -11.553], [-2.537, 3.737, -11.339], [-5.452, 4.174, -11.236], [-4.189, 6.647, -11.148], [0.008, 0.002, -9.023], [-6.332, 3.616, -8.939], [-2.118, 3.616, -8.885], [-4.138, 0.011, -8.731], [-0.044, 2.357, -8.043], [-4.243, 2.464, -8.022], [-6.286, 6.017, -8.02], [-2.018, 6.021, -8.015], [-6.256, 6.019, -5.5], [-8.341, 2.408, -5.5], [-2.085, 6.019, -5.5], [-4.17, 2.408, -5.5], [-4.17, 7.223, -4.666], [-6.256, 3.612, -4.666], [0.0, 0.0, -4.666], [-2.085, 3.612, -4.666], [-4.17, 7.223, -2.112], [-6.256, 3.612, -2.112], [0.0, 0.0, -2.112], [-2.085, 3.612, -2.112], [-6.256, 6.019, -1.277], [-8.341, 2.408, -1.277], [-2.085, 6.019, -1.277], [-4.17, 2.408, -1.277], [-6.256, 6.019, 1.277], [-8.341, 2.408, 1.277], [-2.085, 6.019, 1.277], [-4.17, 2.408, 1.277], [-4.17, 7.223, 2.112], [-6.256, 3.612, 2.112], [0.0, 0.0, 2.112], [-2.085, 3.612, 2.112], [-4.17, 7.223, 4.666], [-6.256, 3.612, 4.666], [0.0, 0.0, 4.666], [-2.085, 3.612, 4.666], [-6.256, 6.019, 5.5], [-8.341, 2.408, 5.5], [-2.085, 6.019, 5.5], [-4.17, 2.408, 5.5], [-4.121, 2.341, 7.962], [-0.056, 2.461, 8.027], [-6.296, 5.948, 8.094], [-6.241, 3.515, 8.867], [-2.147, 5.986, 8.579], [-8.282, 0.08, 8.803], [-2.152, 3.423, 9.026], [-4.395, 0.086, 9.136], [-5.679, 1.892, 10.818], [-1.935, 5.809, 11.341], [-0.491, 0.689, 11.306], [-4.499, 6.074, 11.551], [-2.646, 3.407, 11.627], [-7.741, 4.712, 11.757], [-5.159, 3.725, 12.401], [-6.607, 0.03, 12.32], [-0.608, 2.686, 12.881], [-6.618, 2.097, 13.927], [-1.973, 6.636, 13.97], [-7.981, 5.31, 14.164], [-5.569, 5.523, 14.752], [-2.259, 1.716, 15.029], [-1.617, 4.382, 15.461], [-5.93, 0.568, 15.665], [-4.045, 3.714, 15.422], [-0.22, 0.117, 15.861], [-3.456, 6.553, 16.506], [-7.695, 2.852, 16.292], [-0.257, 5.309, 17.417], [-4.524, 1.956, 17.223], [-1.768, 1.382, 17.543], [-5.892, 4.862, 17.34], [-6.953, 0.311, 18.322], [-2.688, 3.95, 18.233], [-6.103, 2.837, 18.991], [-1.806, 6.503, 18.956], [-4.546, 6.044, 19.112], [-0.342, 2.441, 19.247], [-3.637, 1.366, 19.899], [-7.734, 4.995, 20.03], [-0.495, 0.258, 20.886], [-4.559, 3.922, 20.602], [-1.703, 3.436, 21.081], [-5.957, 7.007, 21.051], [-7.012, 2.366, 21.727], [-2.897, 6.003, 21.483]]}, "structure_relaxed_in_r2scan": {"lattice_angstrom": [[0.0, 7.223, 0.0], [-8.341, 0.0, 0.0], [3.175, -0.866, 39.472]], "species": ["Ga", "Ga", "Ga", "Ga", "Sc", "S", "Ga", "Ga", "Sc", "Sc", "Sc", "S", "Ga", "S", "S", "S", "Cd", "Cd", "Cd", "Cd", "S", "S", "S", "S", "Cd", "Cd", "Cd", "Cd", "S", "S", "S", "S", "Cd", "Cd", "Cd", "Cd", "S", "S", "S", "S", "Cd", "Cd", "Cd", "Cd", "S", "S", "S", "S", "Cd", "Cd", "Cd", "Cd", "S", "S", "S", "S", "Cd", "Cd", "Cd", "Cd", "S", "S", "S", "Cd", "S", "Cd", "Cd", "Cd", "S", "Sc", "S", "S", "S", "S", "Sc", "Sc", "Sc", "S", "Ga", "Ga", "Ga", "Ga", "Ga", "Ga", "Ga", "Ga", "Sc", "Sc", "Ga", "Ga", "Ga", "Ga", "Sc", "Sc", "Ga", "Ga", "Ga", "Ga", "Sc", "Sc", "Ga", "Ga", "Ga", "Ga", "Sc", "Sc"], "cartesian_positions_angstrom": [[-0.855, 5.72, -16.918], [-3.418, 6.13, -16.783], [-7.844, 2.023, -16.711], [-5.27, 2.148, -16.791], [-6.684, 4.452, -16.178], [-2.81, 2.901, -15.389], [-7.847, 7.071, -15.382], [-5.139, 7.094, -15.336], [-1.024, 4.256, -14.372], [-6.679, 1.844, -13.992], [-2.675, 0.914, -13.928], [-6.866, 4.317, -13.642], [-6.136, 6.484, -13.1], [-1.874, 5.967, -12.604], [-0.802, 2.204, -12.712], [-4.373, 1.861, -12.278], [-8.11, 0.022, -11.542], [-2.53, 3.67, -11.382], [-5.443, 4.158, -11.25], [-4.198, 6.632, -11.215], [0.004, -0.031, -8.99], [-6.327, 3.593, -8.912], [-2.11, 3.595, -8.887], [-4.144, 0.001, -8.752], [-0.041, 2.342, -8.062], [-4.228, 2.444, -8.04], [-6.268, 5.999, -8.037], [-2.045, 6.003, -8.035], [-6.256, 6.019, -5.5], [-8.341, 2.408, -5.5], [-2.085, 6.019, -5.5], [-4.17, 2.408, -5.5], [-4.17, 7.223, -4.666], [-6.256, 3.612, -4.666], [0.0, 0.0, -4.666], [-2.085, 3.612, -4.666], [-4.17, 7.223, -2.112], [-6.256, 3.612, -2.112], [0.0, 0.0, -2.112], [-2.085, 3.612, -2.112], [-6.256, 6.019, -1.277], [-8.341, 2.408, -1.277], [-2.085, 6.019, -1.277], [-4.17, 2.408, -1.277], [-6.256, 6.019, 1.277], [-8.341, 2.408, 1.277], [-2.085, 6.019, 1.277], [-4.17, 2.408, 1.277], [-4.17, 7.223, 2.112], [-6.256, 3.612, 2.112], [0.0, 0.0, 2.112], [-2.085, 3.612, 2.112], [-4.17, 7.223, 4.666], [-6.256, 3.612, 4.666], [0.0, 0.0, 4.666], [-2.085, 3.612, 4.666], [-6.256, 6.019, 5.5], [-8.341, 2.408, 5.5], [-2.085, 6.019, 5.5], [-4.17, 2.408, 5.5], [-4.149, 2.388, 7.95], [-0.06, 2.5, 8.015], [-6.305, 5.953, 8.083], [-6.267, 3.523, 8.949], [-2.169, 6.033, 8.256], [-8.331, 0.083, 8.729], [-2.174, 3.538, 8.958], [-4.35, 0.078, 9.089], [-5.577, 1.859, 10.836], [-1.807, 5.803, 11.526], [-0.407, 0.655, 11.236], [-4.408, 6.043, 11.484], [-2.58, 3.376, 11.549], [-7.655, 4.667, 11.717], [-5.069, 3.717, 12.409], [-6.528, 0.0, 12.306], [-0.603, 2.639, 12.87], [-6.62, 2.076, 13.892], [-2.043, 6.642, 14.058], [-8.079, 5.296, 14.128], [-5.656, 5.49, 14.79], [-2.138, 1.766, 15.103], [-1.665, 4.378, 15.53], [-5.898, 0.592, 15.64], [-4.078, 3.664, 15.444], [-0.197, 0.08, 15.9], [-3.442, 6.521, 16.512], [-7.712, 2.856, 16.271], [-0.274, 5.284, 17.456], [-4.54, 1.913, 17.279], [-1.817, 1.385, 17.605], [-5.93, 4.853, 17.356], [-6.974, 0.314, 18.304], [-2.679, 3.94, 18.318], [-6.104, 2.835, 19.02], [-1.841, 6.49, 18.98], [-4.568, 6.03, 19.109], [-0.322, 2.481, 19.26], [-3.682, 1.364, 19.974], [-7.739, 5.014, 20.082], [-0.494, 0.285, 20.867], [-4.581, 3.896, 20.677], [-1.589, 3.481, 21.195], [-5.959, 7.011, 21.038], [-7.037, 2.365, 21.782], [-2.908, 5.989, 21.498]]}}], "notes_on_the_results": {"notes": ["in cells 1, 2 and 3 the two interfaces together are rich in the semiconductor's anions, as the search could choose among a face's endings and add atoms; a real contact with fewer to draw on could have another barrier", "at electron barriers under 0.18 eV the Fermi level is inside r²SCAN's own conduction band, whose electrons may hold the barrier up", "in 2 of its 3 cells the two crystals have mixed, so the interface isn't abrupt: the barrier there is that of the mixed layer found, and not of the contact's own crystal and face, and the interface energy includes the heat of that reaction, as far as this thin cell and short search let it go", "the search could add or remove atoms at the chemical potentials given, as if from a reservoir, and the interface energy includes what that gained; had the two crystals been their only source, with pure elements left over, the same cells would give 0.60 J/m², or less if those elements reacted in turn", "the calculated gap is 0.2 to 0.4 eV narrower than the measured one"]}, "run_times": ["structure search with the learned potential PET-MAD, 3 runs (106 to 157 atoms): 467 to 883 s each on 16 vCPUs (AMD EPYC, Intel Xeon).", "r²SCAN relaxation in our DFT code, 3 runs (106 to 157 atoms): 118 to 306 s each on 16 vCPUs (AMD EPYC).", "r²SCAN single point in our DFT code (157 atoms): 527 s on 60 vCPUs (AMD EPYC).", "r²SCAN single point in our DFT code (155 atoms): 246 s on 60 vCPUs (AMD EPYC).", "r²SCAN single point in our DFT code (106 atoms): 417 s on 16 vCPUs (AMD EPYC)."]}